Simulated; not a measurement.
{"formula": "C8H10", "space_group": "P2_1/c", "property": "orbital make-up of the electronic states", "method": {"name": "r²SCAN+rVV10, with Löwdin's projections of the states", "program": "our DFT code", "known_error": "In our tests on 61 crystals, our DFT code and VASP agreed within 0.05 eV on a centre and 1 point on a share nine times in ten, but another choice of orbitals often changes a share by 10 to 60% of itself, and typically moves a centre by 0.1 eV, or by 0.3 for an early metal's d and 0.7 for a metal's p."}, "notes": ["Our DFT code projects the states on free atoms' orbitals, made orthogonal by Löwdin's method, and our own script averages over energy, so counts and shares are approximate.", "A shell's centre is the mean energy of the middle 80% of its filled states, over all its element's atoms, and its marks are the means around their 10% and 90% points. Its count includes its share of the bonds, so a formally empty shell has one too.", "Energies are from the valence-band top, and states are counted down to −12 eV, or −17 for C 2p. A shell may have gaps between its marks, so its centre is a mean and needn't be a level. Weight in a distant band can pull a mark far out, and the centre too.", "The shares of the highest filled and the lowest empty state are means over any states that are degenerate with them. Those within 0.3 eV can differ, since a flatter band nearby can outweigh that state.", "The rest of the states lies in shells that aren't named, such as most elements' outer s, or in no orbital, as between the atoms.", "The remaining notes are on the crystal's structure and ground state.", "In a crystal of molecules, the gap in r²SCAN+rVV10 was typically 35 to 45% narrower than by G₀W₀ in our tests."], "values": {"filled_shells": {"C 2p": {"electrons_per_atom": 3.2, "centre_eV": -4.27, "lower_mark_eV": -10.3, "upper_mark_eV": -0.6}, "H 1s": {"electrons_per_atom": 0.7, "centre_eV": -4.67, "lower_mark_eV": -9.4, "upper_mark_eV": -2.1}}, "shares_within_0.3_eV_of_the_valence_band_top_percent": {"C 2p": 97, "H 1s": 2, "the rest": 1}, "shares_within_0.3_eV_of_the_conduction_band_bottom_percent": {"C 2p": 90, "H 1s": 2, "the rest": 8}, "shares_of_the_highest_filled_state_percent": {"C 2p": 97, "H 1s": 3, "the rest": 1}, "shares_of_the_lowest_empty_state_percent": {"C 2p": 91, "H 1s": 1, "the rest": 8}}, "structure": {"cell": {"a": 5.417, "b": 14.311, "c": 8.666, "beta": 115.91}, "sites": [["C", "4e", 0.012, 0.1162, 0.4154], ["C", "4e", 0.0401, 0.1786, 0.165], ["C", "4e", 0.1549, 0.1654, 0.3416], ["C", "4e", 0.1855, 0.5955, 0.7112], ["C", "4e", 0.2204, 0.6436, 0.4412], ["C", "4e", 0.2481, 0.5817, 0.1885], ["C", "4e", 0.3396, 0.6537, 0.6332], ["C", "4e", 0.3632, 0.5959, 0.3649], ["H", "4e", 0.0252, 0.1205, 0.8341], ["H", "4e", 0.1007, 0.1055, 0.5528], ["H", "4e", 0.1543, 0.2162, 0.1085], ["H", "4e", 0.1769, 0.5217, 0.6768], ["H", "4e", 0.2835, 0.6011, 0.851], ["H", "4e", 0.3346, 0.7271, 0.6676], ["H", "4e", 0.363, 0.5442, 0.1323], ["H", "4e", 0.3569, 0.1937, 0.4219], ["H", "4e", 0.4331, 0.069, 0.0551], ["H", "4e", 0.4448, 0.1324, 0.8111]], "relaxed_in": "r²SCAN+rVV10", "starting_structure": "a measured one from the Crystallography Open Database"}, "ground_state": {"method": "r²SCAN+rVV10", "program": "our DFT code", "energy_above_hull_meV_per_atom": 100, "magnetic_order": "none"}, "notes_on_the_results": {"notes": ["The remaining notes are on the crystal's structure and ground state.", "Its volume ends 9% smaller than in the measured structure from which it began. The calculation leaves out thermal and zero-point expansion."]}, "run_times": {"this_property": ["Our DFT code, r²SCAN+rVV10 single point with density of states (72 atoms, 60 k-points, 308-point k-mesh for the density of states): 73 s on 16 vCPUs (AMD EPYC)."]}}